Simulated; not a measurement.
{"formula": "As2OS2", "space_group": "P-1", "property": "spin–orbit splittings at the band edges", "method": {"name": "r²SCAN with spin–orbit coupling", "program": "dft", "known_error": "In our tests on 11 semiconductors with no atom heavier than tellurium, r²SCAN's split-off energies were typically 5% under the measured ones (in Carrier and Wei, arXiv:cond-mat/0403409), while its gaps are usually too narrow, and its spin splittings have had only one test against measurement (Sakano et al., arXiv:1205.3005)."}, "notes": ["The bands, and so the gap, were made self-consistent with spin–orbit coupling, with no atom moved.", "The crystal has an inversion, which with time reversal keeps every level twofold, so no band's spins are split.", "Coordinates of k are in the reciprocal axes of the conventional cell.", "The remaining notes are on the crystal's structure and ground state.", "The gap in r²SCAN+rVV10 is typically 20 to 30% too narrow, by our tests."], "caution": "The crystal's structure or ground state is in some doubt; see the notes after the results.", "values": {"r²SCAN_gap_without_the_coupling_eV": 1.57, "r²SCAN_gap_with_the_coupling_eV": 1.56, "valence_top_at": "zone-boundary point k = (0.5, 0, 0)", "conduction_bottom_at": "zone-boundary point k = (0.5, 0, 0)", "valence_spin_splitting_meV": 0, "valence_spin_splitting_coefficient_α_eV_Å": 0, "conduction_spin_splitting_meV": 0, "conduction_spin_splitting_coefficient_α_eV_Å": 0}, "structure": {"cell": {"a": 5.539, "b": 7.959, "c": 10.449, "alpha": 101.62, "beta": 102.68, "gamma": 110.43}, "sites": [["As", "2i", -0.0014, 0.323, 0.3833], ["As", "2i", 0.0592, 0.19, 0.6216], ["As", "2i", 0.3194, 0.3422, 0.0603], ["As", "2i", 0.4062, 0.8884, 0.1657], ["O", "2i", 0.0005, 0.1105, 0.4365], ["O", "2i", 0.0811, 0.4129, 0.5688], ["S", "2i", 0.2204, 0.0549, 0.9041], ["S", "2i", 0.233, 0.5153, 0.9117], ["S", "2i", 0.4722, 0.8116, 0.7017], ["S", "2i", 0.4806, 0.7221, 0.3133]], "relaxed_in": "r²SCAN+rVV10", "starting_structure": "a guess, made by putting other elements into another crystal's structure, and relaxing or resizing it with learned potentials"}, "ground_state": {"method": "r²SCAN+rVV10", "program": "dft", "energy_above_hull_meV_per_atom": 66, "magnetic_order": "none"}, "notes_on_the_results": {"notes": ["Without the coupling, neither edge is a threefold level that lies clear of the other bands, so no split-off energy is given.", "The remaining notes are on the crystal's structure and ground state.", "Learned potentials relaxed some other structures of this formula and put them higher, and DFT didn't calculate them, so one may still be lower."]}, "run_times": {"this_property": ["r²SCAN single point (20 atoms, 24 k-points): 12 s on 4 vCPUs (AMD EPYC).", "r²SCAN single point (20 atoms, 120 k-points): 16 s on 16 vCPUs (AMD EPYC).", "r²SCAN single point with band energies, 3 runs (20 atoms, 24 k-points): from 9 s (bands at 15 k-points) to 17 s (bands at 112 k-points) on 16 vCPUs (AMD EPYC), summing to 36 s.", "r²SCAN+SOC single point with band energies (20 atoms, 24 k-points, with a search for the band edges over many further k-points): 25 s on 16 vCPUs (AMD EPYC).", "Together these used 21 vCPU-minutes."]}}